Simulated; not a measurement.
{"formula": "Sr3Au4In7", "space_group": "C2/m", "property": "Mössbauer parameters", "of": {"nucleus": "197Au"}, "method": {"name": "r²SCAN", "program": "dft", "known_error": "Those of linear gold(I) were 11 to 38% too small, and those of square-planar gold(III) up to 1.9 mm/s off, most of all where the measured one is near zero."}, "notes": ["Spin–orbit coupling is left out, which can move the gradients at and beside Au and In. In our tests it moved some heavy elements' by next to nothing, and Bi's in Bi₂Se₃ by over half.", "Where the asymmetry is near 1, the signs and Vzz's axis say little.", "The line was fitted to shifts from −1.47 to +2.45 mm/s, so one outside that range may be further off."], "caution": "Some of these results are doubtful; see the notes after them.", "values": {"sites": {"Au1": {"isomer_shift_mm_per_s": null, "quadrupole_splitting_mm_per_s": -1.02, "Vzz_1e21_V_per_m2": -8.76, "asymmetry": 0.77, "Vzz_axis": "along b"}, "Au2": {"isomer_shift_mm_per_s": null, "quadrupole_splitting_mm_per_s": -0.74, "Vzz_1e21_V_per_m2": -6.13, "asymmetry": 0.95, "Vzz_axis": "at 18° to its shortest bond (to In)"}}}, "structure": {"cell": {"a": 17.37, "b": 4.653, "c": 10.581, "beta": 125.13}, "sites": [["Sr", "2a", 0, 0, 0], ["Sr", "4i", 0.307, 0, 0.3019], ["Au", "4i", 0.1238, 0, 0.8443], ["Au", "4i", 0.3396, 0, 0.7251], ["In", "2c", 0, 0, 0.5], ["In", "4i", 0.1575, 0, 0.4253], ["In", "4i", 0.3222, 0, 0.9722], ["In", "4i", 0.4962, 0, 0.7087]], "relaxed_in": "r²SCAN", "starting_structure": "a calculated one from the Alexandria database"}, "ground_state": {"method": "r²SCAN", "program": "dft", "energy_above_hull_meV_per_atom": 12, "magnetic_order": "none"}, "notes_on_the_results": {"notes": ["The parameters are for atoms at rest. Velocities are for the γ ray of 77.3 keV. The splitting has the sign of eQVzz, for the ground level's tabulated quadrupole moment Q of +547 mb (Stone, IAEA, INDC(NDS)-0833, 2021). A site's number counts its element's sites in the structure's order.", "At Au1 the isomer shift comes out as +3.83 mm/s.", "At Au2 the isomer shift comes out as +4.02 mm/s.", "At Au2, a coarser mesh of k-points changes the quadrupole splitting by 0.05 mm/s.", "By Löwdin's projections in the DFT code, Au1's d orbitals hold 9.63 electrons, and dxy + dx²−y² − (dxz + dyz)/2 − dz² is +0.02, with z along the axis of Vzz; Au2's d orbitals hold 9.63 electrons, and dxy + dx²−y² − (dxz + dyz)/2 − dz² is +0.01, with z along the axis of Vzz. These counts move charge from anions to cations, so they compare only between sites with like neighbours, and to about 0.03 electron. A positive imbalance makes Vzz more positive, but uneven p orbitals, which aren't counted, often outweigh it.", "The isomer shift is against a source in Pt, from the density at the nucleus by a straight line that is fitted to the measured shifts of 12 sites. It misses those by nearly a fifth of their range, so the shift isn't given as a value."]}, "run_times": {"this_property": ["r²SCAN single point with electric field gradients (14 atoms, 576 k-points): 27 s on 16 vCPUs (Intel Xeon).", "r²SCAN single point with electric field gradients on a coarser k-mesh as a check (14 atoms, 288 k-points): 77 s on 4 vCPUs (Intel Xeon).", "r²SCAN single point (14 atoms, 288 k-points): 26 s on 16 vCPUs (AMD EPYC).", "Together these used 19 vCPU-minutes."]}}